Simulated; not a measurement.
{"series": "Al adatoms on faces of Fe", "what_changes": "the face", "about": "These values are gathered from the members' own records, and the series may have further members that aren't given here. A pair of members is compared in the methods that have both. The methods disagree on it if two put it in opposite orders, each by more than any stated margin, and it's otherwise too close to tell if one is within that margin. Signs are counted likewise. A percentage is null where the mean size is within the margin. Agreement between methods doesn't show that they're right.", "quantities": [{"quantity": "barrier for hopping, in the easiest direction, in eV", "methods_and_checks": ["Plane-wave PAW in the DFT code. Sites and paths were searched on a learned potential that was corrected to each member's first method, and were converged in every semilocal one, while any hybrid's values are single points. A barrier for hopping is the highest saddle on the lowest route that was found from the adatom's lowest site to a copy of it, less that site's energy. On flat faces, mostly of metals, r²SCAN+rVV10's barriers have a median error of 26% against 87 measurements, which misses our mark of 20%."], "members": [{"member": "Fe(100)", "RPBE": 0.714, "r²SCAN+rVV10": 0.931}, {"member": "Fe(110)", "note": "Its own record lists a doubt.", "RPBE": 0.22, "r²SCAN+rVV10": 0.196}], "agreement": {"margin": 0.02, "r²SCAN+rVV10 against RPBE": {"on_each_member's_sign": {"agree": 2, "disagree": 0}, "on_each_pair's_order": {"agree": 1, "disagree": 0}, "mean_difference": 0.0965, "mean_absolute_difference_as_percent_of_the_mean_size": 25.8, "mean_absolute_difference_in_changes_between_members_as_percent_of_their_mean_size": 48.8}}}, {"quantity": "adsorption energy, in eV", "methods_and_checks": ["Plane-wave PAW in the DFT code. Sites and paths were searched on a learned potential that was corrected to each member's first method, and were converged in every semilocal one, while any hybrid's values are single points. An adsorption energy is from the clean slab and the free atom, and is negative where the atom binds. Against 26 measured adsorption energies of metal atoms, nearly all on metals, r²SCAN+rVV10's median error is 26% (0.53 eV; always guessing the measured median gives 15%), and it binds too strongly in 21. That misses our mark of 10%."], "members": [{"member": "Fe(100)", "RPBE": -3.48, "r²SCAN+rVV10": -4.001}, {"member": "Fe(110)", "note": "Its own record lists a doubt.", "RPBE": -3.554, "r²SCAN+rVV10": -4.166}], "agreement": {"margin": 0.02, "r²SCAN+rVV10 against RPBE": {"on_each_member's_sign": {"agree": 2, "disagree": 0}, "on_each_pair's_order": {"agree": 1, "disagree": 0}, "mean_difference": -0.567, "mean_absolute_difference_as_percent_of_the_mean_size": 16.1, "mean_absolute_difference_in_changes_between_members_as_percent_of_their_mean_size": 123.0}}}]}